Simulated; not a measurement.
{"formula": "CuGaBr4", "space_group": "P-42c", "property": "electric field gradients and quadrupole couplings", "method": {"name": "r²SCAN+rVV10", "program": "dft", "known_error": "In our tests on 74 crystals, 83 quadrupole couplings of various elements lay typically 10% from the measured ones, and within 25% four times in five, though small ones can be far off."}, "notes": ["The gradients are for atoms at rest. Vzz is the tensor's principal value of largest size. A coupling is the size of eQVzz/h, for the isotope's tabulated quadrupole moment Q (Stone, IAEA, INDC(NDS)-0833, 2021).", "The remaining notes are on the crystal's structure and ground state.", "r²SCAN+rVV10 puts Cu's and Ag's filled d levels too high, so such a compound's gap is typically 1 to 2 eV too narrow, and can close."], "structure": {"cell": {"a": 5.607, "c": 10.654}, "sites": [["Cu", "2e", 0, 0, 0], ["Ga", "2b", 0.5, 0, 0.25], ["Br", "8n", 0.2506, 0.2617, 0.6251]], "relaxed_in": "r²SCAN+rVV10", "starting_structure": "a calculated one from the Materials Project"}, "values": {"sites": {"Cu": {"Vzz_1e21_V_per_m2": -0.61, "asymmetry": 0.0, "Vzz_axis": "along c", "isotope": "63Cu", "quadrupole_coupling_size_MHz": 3.25, "highest_NQR_line_MHz": 1.62}, "Ga": {"Vzz_1e21_V_per_m2": -0.36, "asymmetry": 0.78, "isotope": "69Ga", "quadrupole_coupling_size_MHz": 1.48, "highest_NQR_line_MHz": 0.809}, "Br": {"Vzz_1e21_V_per_m2": 35.2, "asymmetry": 0.64, "isotope": "79Br", "quadrupole_coupling_size_MHz": 263, "highest_NQR_line_MHz": 140}}}, "ground_state": {"method": "r²SCAN+rVV10", "program": "dft", "energy_above_hull_meV_per_atom": 0, "magnetic_order": "none"}, "notes_on_the_results": {"notes": ["By Löwdin's projections, Cu's d orbitals hold 9.89 electrons, and dxy + dx²−y² − (dxz + dyz)/2 − dz² is −0.02, with z along the axis of Vzz. These counts move charge from anions to cations, so they compare only between sites with like neighbours, and to about 0.03 electron. A positive imbalance makes Vzz more positive, but uneven p orbitals, which aren't counted, often outweigh it."]}, "run_times": {"this_property": ["r²SCAN+rVV10 single point with electric field gradients (12 atoms, 128 k-points): 41 s on 4 vCPUs (Intel Xeon).", "r²SCAN+rVV10 single point (12 atoms, 128 k-points): 54 s on 4 vCPUs (Intel Xeon).", "Together these used 6.3 vCPU-minutes."]}}